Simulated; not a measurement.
{"formula": "Ba3Si6O12N2", "space_group": "P-3", "property": "quasiparticle band gap", "method": {"name": "G₀W₀ from r²SCAN, without phonons or spin–orbit coupling, but for the values that name the coupling", "program": "dft", "known_error": "In our tests on 11 crystals to which it gave over 7 eV, G₀W₀ from r²SCAN missed the measured band gap by 0.45 eV on average and by up to 0.9, and was too wide in all five oxides and too narrow in three of four fluorides."}, "notes": ["For the gap with spin–orbit coupling, each band edge is moved as the coupling moves it in r²SCAN.", "Excitons absorb light below this gap: by some tens of meV in a covalent semiconductor, by up to several tenths of an eV in an oxide, and by 1 to 4 eV where molecular ions or separate groups, such as NO₂⁻ or VO₄³⁻, hold them.", "The DFT code gives the quasiparticle levels, and our own scripts extrapolate them in plane waves and k-points and interpolate them onto a denser mesh of k-points."], "caution": "Some of these results are doubtful; see the notes after them.", "values": {"band_gap_eV": 7.57, "gap_type": "indirect", "valence_top_at": "A", "conduction_bottom_at": "Γ", "least_direct_gap_eV": 7.83, "least_direct_gap_at": "Γ", "numerical_error_eV": 0.09, "quasiparticle_weight_at_valence_top": 0.8, "quasiparticle_weight_at_conduction_bottom": 0.86, "gap_between_the_same_states_in_r²SCAN_eV": 5.33, "gap_between_the_same_states_with_bare_exchange_eV": 14.2, "band_gap_with_spin_orbit_eV": 7.57, "least_direct_gap_with_spin_orbit_eV": 7.83}, "measured": ["Measured: optical gap 5.25 eV (powder, Tauc plot with exponent 1/2, diffuse reflectance)."], "structure": {"cell": {"a": 7.521, "c": 6.487}, "sites": [["Ba", "1a", 0, 0, 0], ["Ba", "2d", "1/3", "2/3", 0.102], ["Si", "6g", 0.1713, 0.4068, 0.6103], ["O", "6g", 0.0154, 0.3178, 0.4101], ["O", "6g", 0.0615, 0.3607, 0.8283], ["N", "2d", "1/3", "2/3", 0.5647]], "relaxed_in": "r²SCAN", "starting_structure": "a calculated one from the Materials Project"}, "ground_state": {"method": "r²SCAN", "program": "dft", "energy_above_hull_meV_per_atom": 0, "band_gap_eV": 5.33, "magnetic_order": "none"}, "notes_on_the_results": {"notes": ["Those differ slightly, which adds to the error of any difference between the runs, and can by itself fail a check.", "On 24 k-points, with the screening and the empty bands cut off at 100 eV, G₀W₀'s gap is an unconverged 7.00 eV. Extrapolating the mesh, from 9 and 24 points, changes that by 0.00 eV. Extrapolating the basis, by runs with harder PAW files and cutoffs of up to 260 eV on a coarser mesh, and by a remainder that is fitted to higher cutoffs in small cells, changes it by +0.56 eV. The numerical error is about ±0.09 eV, mostly from the basis.", "Leaving out phonons usually makes so wide a gap wider than the real one, but G₀W₀ itself can fall short here, and the two errors then partly cancel: against measured gaps with the phonons' narrowing removed, G₀W₀ from r²SCAN was 0.3 eV too narrow in MgO and 0.9 in LiF.", "Spin–orbit coupling changes r²SCAN's gap by under 0.02 eV."]}, "run_times": {"this_property": ["G₀W₀@r²SCAN quasiparticle energies with their ground state, 2 runs (23 atoms, 790 bands, 100 eV screening cutoff): 15 s (2 k-points) and 26 s (9 k-points) on 4 vCPUs (AMD EPYC).", "G₀W₀@r²SCAN quasiparticle energies with their ground state (23 atoms, 24 k-points, 790 bands, 100 eV screening cutoff): 22 s on 16 vCPUs (AMD EPYC).", "G₀W₀@r²SCAN quasiparticle energies with their ground state (23 atoms, 2 k-points, 844 bands, 105 eV screening cutoff): 5.5 min on 4 vCPUs (AMD EPYC).", "G₀W₀@r²SCAN quasiparticle energies with their ground state, 2 runs (23 atoms, 2 k-points): 2.1 min (1,597 bands, 165 eV screening cutoff) and 9.4 min (3,093 bands, 260 eV screening cutoff) on 16 vCPUs (AMD EPYC).", "r²SCAN single point with band energies (23 atoms, 36 k-points, bands at 6 k-points): 11 s on 4 vCPUs (AMD EPYC).", "r²SCAN+SOC single point with band energies (23 atoms, 36 k-points, with a search for the band edges over many further k-points): 16 s on 16 vCPUs (AMD EPYC).", "Together these used 3.7 vCPU-hours."]}}